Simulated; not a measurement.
{"formula": "Li2LaTcN4", "space_group": "Pmn2_1", "property": "electric field gradients and quadrupole couplings", "method": {"name": "r²SCAN", "program": "dft", "known_error": "In our tests on 74 crystals, 83 quadrupole couplings of various elements lay typically 10% from the measured ones, and within 25% four times in five, though small ones can be far off."}, "notes": ["The gradients are for atoms at rest. Vzz is the tensor's principal value of largest size. A coupling is the size of eQVzz/h, for the isotope's tabulated quadrupole moment Q (Stone, IAEA, INDC(NDS)-0833, 2021). A site's number counts its element's sites in the structure's order.", "The remaining notes are on the crystal's structure and ground state.", "The gap in r²SCAN is typically 20 to 30% too narrow, by our tests."], "values": {"sites": {"Li": {"Vzz_1e21_V_per_m2": -0.12, "asymmetry": 0.68, "isotope": "7Li", "quadrupole_coupling_size_MHz": 0.116, "highest_NQR_line_MHz": 0.062}, "La": {"Vzz_1e21_V_per_m2": 11.5, "asymmetry": 0.31, "isotope": "139La", "quadrupole_coupling_size_MHz": 57.2, "highest_NQR_line_MHz": 12.1}, "Tc": {"Vzz_1e21_V_per_m2": 4.65, "asymmetry": 0.04, "isotope": "99Tc", "quadrupole_coupling_size_MHz": 14.5, "highest_NQR_line_MHz": 2.42}, "N1": {"Vzz_1e21_V_per_m2": 1.07, "asymmetry": 0.13, "Vzz_axis": "at 49° to its shortest bond (to Tc)", "isotope": "14N", "quadrupole_coupling_size_MHz": 0.53, "highest_NQR_line_MHz": 0.415}, "N2": {"Vzz_1e21_V_per_m2": 0.89, "asymmetry": 0.35, "Vzz_axis": "at 55° to its shortest bond (to Tc)", "isotope": "14N", "quadrupole_coupling_size_MHz": 0.438, "highest_NQR_line_MHz": 0.367}, "N3": {"Vzz_1e21_V_per_m2": 0.76, "asymmetry": 0.41, "Vzz_axis": "at 50° to its shortest bond (to Tc)", "isotope": "14N", "quadrupole_coupling_size_MHz": 0.375, "highest_NQR_line_MHz": 0.32}}}, "structure": {"cell": {"a": 7.673, "b": 5.203, "c": 5.177}, "sites": [["Li", "4b", 0.2464, 0.2089, 0], ["La", "2a", 0, 0.2279, 0.4962], ["Tc", "2a", 0, 0.7, 0.0113], ["N", "2a", 0, 0.356, 0.9638], ["N", "2a", 0, 0.735, 0.3578], ["N", "4b", 0.1928, 0.8417, 0.8748]], "relaxed_in": "r²SCAN", "starting_structure": "a calculated one from the Alexandria database"}, "ground_state": {"method": "r²SCAN", "program": "dft", "energy_above_hull_meV_per_atom": 0, "magnetic_order": "none"}, "notes_on_the_results": {"notes": ["By Löwdin's projections, N1's p orbital along the axis of Vzz holds 1.36 electrons, and the two across it 1.43 each on average; N2's p orbital along the axis of Vzz holds 1.36 electrons, and the two across it 1.42 each on average; N3's p orbital along the axis of Vzz holds 1.39 electrons, and the two across it 1.41 each on average. These counts move charge from anions to cations, so they compare only between sites with like neighbours, and to about 0.03 electron. In our tests an imbalance of under 0.2 electron followed the gradient poorly."]}, "run_times": {"this_property": ["r²SCAN single point with electric field gradients (16 atoms, 200 k-points): 23 s on 4 vCPUs (Intel Xeon).", "r²SCAN single point (16 atoms, 200 k-points): 30 s on 4 vCPUs (Intel Xeon).", "Together these used 3.5 vCPU-minutes."]}}